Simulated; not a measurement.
{"title": "A matched pair for the selective deposition of Co: CoCp₂, with no inhibitor, on Ru(0001) and on SiOCH", "precursor": "CoCp₂ [bis(cyclopentadienyl)cobalt]", "co-reactant": "H₂ [hydrogen]", "series": ["Selective deposition: each precursor, with no inhibitor, on two surfaces. The first is bare Ru(0001), and the second is methylated amorphous SiO₂ (a model of SiOCH), with 2.8 Si–CH₃ and 1.4 OH per nm²"], "method": "Plane-wave PAW DFT, on periodic slabs. Learned potentials quenched any glass and proposed the poses and paths, and r²SCAN+rVV10 refined the lowest, so it gives the structures, bond lengths and charges. The other functionals' energies are single points on those structures, with hybrids only where the slab has a gap. A lower pose or path may exist, and only a few sorts of first reaction were searched.", "known_errors": "Such calculations failed our test of whether they predict a measured selectivity. A kinetic rule, which we fixed beforehand, turned their energies into a call of growth on one surface, on the other, or with no selectivity. It was right for 22 of 50 published cases (44%), where always saying “no selectivity” is right for 25. Of the 25 selective cases it got 6 and had 3 backwards, and it called 9 of the other 25 selective. Where all the functionals agreed it was right for 19 of 38. On 24 further cases it got 11, as does that same guess. This tests the slabs, the energies and that rule together, and says nothing of any one energy's accuracy. The simpler comparisons of rates that are given here weren't tested themselves, and neither they nor the methods' agreement should be read as a forecast of whether or where a film grows. Each surface is one small, ideal patch, which is taken to stay as it is. A rate is that of the most reactive site that was found, however scarce, so a face with few such sites can seem as reactive as one with many. Steps, grain boundaries, dirt, later reactions, the precursor's decomposition in the gas and the growth of nuclei are left out, so a ratio of first steps' rates isn't a film's selectivity. This method's transition states missed our check against measurements: r²SCAN+rVV10 put 18 of 19, mostly of small molecules on silicon and metals, lower against the gas than experiments do, and was off by 0.38 eV on average (76% of their mean size, or 3.7 decades in a rate at 250 °C), and rev-vdW-DF2 by 0.30 eV (59%). A second check judged r²SCAN+rVV10's mean errors by pass marks that we fixed beforehand. Its measurements are mostly of small molecules, and its desorptions mostly of weakly bound ones, near 200 K. The 55 free-energy barriers to desorption from metals were 22% off, mostly too high, which passes, but is no better than guessing one value for all (rev-vdW-DF2 was 30% off, mostly too low, and misses). Without Au and Ag r²SCAN+rVV10's error is 32%, which would miss. The 31 on bare oxides and graphite were 18% off, which passes (rev-vdW-DF2 was 29% off, and misses). The 20 prefactors of desorption were 1.5 decades off, mostly too high, which only just passes, but is no better than guessing one value for all. The 16 free-energy barriers to a first reaction on metals were 26% off, mostly too low, which misses (rev-vdW-DF2 was 26% off, mostly too low, and misses). The 14 free-energy barriers to a layer's decomposition on metals were 51% off, mostly too high, which misses, and is no better than guessing one value for all (rev-vdW-DF2 was 50% off, and misses). The worst was four times too high, in a perfect layer that left its fragments no free site, and 3 more layers gave no value. The 10 chances that a precursor reacts at a collision were 4.2 decades off, too high in 8, which misses, and is no better than guessing one value for all (rev-vdW-DF2 was 4.0 decades off, too high in 8, and misses). About half of those references are our estimates from the dose that saturates a face, whereas the calculation is for its best site. The 12 chances that H₂ or CH₄ reacts at a collision with a metal were 1.6 decades off, too high in 12, which passes (rev-vdW-DF2 was 1.0 decades off, too high in 10, and passes). The 43 full layers' densities were 27% off, which misses. On metals the outcome was right for 42 of 43 molecules that react on heating, and 18 of 27 that leave whole, which misses. Another 5 of its slowest cases hadn't ended. No rate was checked for a precursor of Mo, Ru or Hf, on a native oxide, or for any precursor on a layer. The SiOCH slab may not be in its lowest form. ", "definitions": "Energies are electronic ones, in eV, with no zero-point term. A binding energy, a top and a reaction energy count from the surface and the molecule apart, and are negative where they lie lower. A reaction's top is its highest saddle, or what stands in for one, and its products may lie higher still. Its barrier is that top above the whole molecule's bound state, as it's given. No barrier was searched between that state and the gas or a path's start, so the desorption barrier is taken as the binding's size. A reaction's values are those of the site where its path was followed, and its product may lie lower at another. A table of the fastest reaction's rates takes each method's own fastest at each temperature. A star marks what is bound to the surface, and ·H a molecule or ligand that has taken up a hydrogen.", "rates": {"about": "Rates are by transition-state theory, from each named method's energies on r²SCAN+rVV10's structures, with a value for each temperature. The spread is the range of the methods' logarithms. rev-vdW-DF2 and optB88-vdW are close kin, so their agreement shows little. Gases are ideal, with their translation, rigid rotation, symmetry number and spin. Calculated vibrations are r²SCAN+rVV10's harmonic ones, of the whole molecule and of the surface's light atoms that it engages. A small imaginary one counts as real, and any under 50 cm⁻¹ is raised to that. Estimated vibrations come from a rule of ours, which turns a gas's rigid motions into soft vibrations and is fitted to calculated ones, so their prefactors are only typical ones. On 919 calculated states, most of them outside that fit, it misses the free energy's thermal part by 12% on average (about 13-fold in a rate at 280 °C), and by far more with bulky ligands, so it's shifted to match a like calculated state where there is one. Where H₂ meets a precursor's fragment, the estimate for a top or an added product is instead the median of the like calculated ones, which misses those by 7% on average. Every site is taken to cover 0.2 nm², to match the calculated one, to ignore its neighbours and to trap each molecule that strikes it while it's empty. Desorption follows from that by detailed balance. “At once” marks a constant over kT/h, about 10¹³ s⁻¹, where this theory fails and no spread is given. A reaction's rate is how fast an unreacted site is converted for good, if that were its only reaction. A product can fall back until its by-product leaves, or until a further step uses it up, which is assumed to take a second. Only the time that a site spends unreacted is counted, so a rate can exceed that step's. An H atom that splits off an arriving molecule on a metal is assumed not to return. The rate includes the wait for a molecule, so it can't exceed the collisions, and methods that all reach that limit may still differ on the barrier. Tunnelling, other conformers and a weakly bound molecule's free gliding are left out, so the spread isn't the whole error. These are single steps on an ideal face, and not rates of growth.", "celsius": [150, 250, 350], "pressures_Pa": {"precursor": 10, "co-reactant": 100}}, "surfaces": {"Ru(0001)": {"is": "bare Ru(0001)", "work_function_eV": {"r²SCAN+rVV10": 5.15}}, "SiOCH": {"is": "methylated amorphous SiO₂ (a model of SiOCH), with 2.8 Si–CH₃ and 1.4 OH per nm²", "note": "This is one patch of 1.5 nm² of one glass, whose sites differ from each other and from other patches'. It has strained small rings, and hollows about 5 Å deep. Its methyls are all on top, where a real low-k film also has them inside, and often pores.", "slab's_band_edges_from_the_vacuum_eV": {"r²SCAN+rVV10": {"highest_filled": -7.73, "lowest_empty": -1.43}, "HSE06-D3(BJ)": {"highest_filled": -8.57, "lowest_empty": -1.24}}}}, "precursor_on_the_clean_surfaces": {"Ru(0001)": {"cell": "1.01 nm², 64 atoms before the gas, 3×3 k-points and 510 eV", "whole_molecule": {"held_by": "4 bonds between its C and the face's Ru", "shortest_distances_Å": {"its C to the face's Ru": 2.24}, "its_most_stretched_bond": "C–C, by 4%", "bader_charge_of_the_bound_molecule_e": -0.08, "binding_energy_eV": {"r²SCAN+rVV10": -1.92, "rev-vdW-DF2": -1.66, "optB88-vdW": -1.56, "spread": "0.36 eV (19%)"}, "vibrations": "calculated", "desorption": {"log10_prefactor_per_second_at_250_C": 16.9, "log10_rate_constant_per_second": {"r²SCAN+rVV10": [-5.5, -1.2, 1.7], "rev-vdW-DF2": [-2.4, 1.3, 3.8], "optB88-vdW": [-1.2, 2.3, 4.6], "spread": [4.3, 3.5, 2.9]}}}, "fastest_reaction_by_r²SCAN+rVV10_at_250_C": {"equation": "CoCp₂ → C₁₀H₉Co* + H*, by C–H scission", "sort": "scission of one of its C–H bonds", "lengths_at_its_top_Å": {"C–H, parting": 1.45}, "bader_charge_of_the_gas's_atoms_at_its_end_e": -0.34, "barrier_eV": {"r²SCAN+rVV10": 0.31, "rev-vdW-DF2": 0.22, "optB88-vdW": 0.27, "spread": "0.09 eV (29%)"}, "top_eV": {"r²SCAN+rVV10": -1.61, "rev-vdW-DF2": -1.44, "optB88-vdW": -1.29, "spread": "0.32 eV (20%)"}, "reaction_energy_eV": {"r²SCAN+rVV10": -2.55, "rev-vdW-DF2": -2.33, "optB88-vdW": -2.18, "spread": "0.37 eV (15%)"}, "vibrations": "calculated", "log10_prefactor_per_second_at_250_C": 12.2}, "log10_rate_of_the_fastest_reaction_per_site_per_second": {"r²SCAN+rVV10": [4.3, 4.2, 4.2], "rev-vdW-DF2": [4.3, 4.2, 4.2], "optB88-vdW": [4.3, 4.2, 4.2], "spread": [0.0, 0.0, 0.0]}, "other_reactions": [{"equation": "CoCp₂ → Co(C₅H₅)* + C₅H₅*", "doubts": ["Some of these results are doubtful; see the notes after them."], "r²SCAN+rVV10": {"top_eV": -1.55, "reaction_energy_eV": -4.29}, "notes_on_the_results": {"doubts": ["Its saddle is DFT's version of a proposed path's top, and wasn't joined to the reactants and the product, so a higher one may lie on the way.", "On its path the molecule comes near its periodic image, so the values include that contact."]}}]}, "SiOCH": {"cell": "1.45 nm², 109 atoms before the gas, 1×1 k-points and 540 eV", "whole_molecule": {"held_by": "no bond or hydrogen bond, going by distances", "shortest_distances_Å": {"its Co to the face's H": 2.72}, "bader_charge_of_the_bound_molecule_e": 0.03, "binding_energy_eV": {"r²SCAN+rVV10": -0.69, "rev-vdW-DF2": -0.6, "optB88-vdW": -0.83, "HSE06-D3(BJ)": -0.74, "spread": "0.23 eV (33%)"}, "vibrations": "calculated", "desorption": {"log10_prefactor_per_second_at_250_C": 17.1, "log10_rate_constant_per_second": {"r²SCAN+rVV10": [10.3, 11.6, 12.5], "rev-vdW-DF2": [11.4, 12.5, "at once"], "optB88-vdW": [8.7, 10.3, 11.4], "HSE06-D3(BJ)": [9.7, 11.2, 12.1], "spread": [2.7, 2.2, null]}}}, "fastest_reaction_by_r²SCAN+rVV10_at_250_C": {"equation": "O–H* + CoCp₂ → O–Co(C₅H₅)* + CpH", "doubts": ["Some of these results are doubtful; see the notes after them."], "sort": "exchange of its C₅H₅ with the face's O–H", "lengths_at_its_top_Å": {"O–H, parting": 0.97, "H–C, forming": 1.96, "Co–O, forming": 2.51}, "barrier_eV": {"r²SCAN+rVV10": 1.2, "rev-vdW-DF2": 1.19, "optB88-vdW": 1.12, "HSE06-D3(BJ)": 1.1, "spread": "0.10 eV (8%)"}, "top_eV": {"r²SCAN+rVV10": 0.5, "rev-vdW-DF2": 0.58, "optB88-vdW": 0.29, "HSE06-D3(BJ)": 0.36, "spread": "0.29 eV (58%)"}, "reaction_energy_with_the_by_product_in_the_gas_eV": {"r²SCAN+rVV10": 0.81, "rev-vdW-DF2": 1.31, "optB88-vdW": 1.03, "HSE06-D3(BJ)": 0.22, "spread": "1.09 eV (135%)"}, "the_same_with_the_product_settled_to_a_lower_form_which_the_rates_do_not_use_eV": {"r²SCAN+rVV10": 0.68, "rev-vdW-DF2": 1.2, "optB88-vdW": 0.87, "HSE06-D3(BJ)": 0.08, "spread": "1.12 eV (165%)"}, "desorption_barrier_of_the_by_product_eV": {"r²SCAN+rVV10": 1.24, "rev-vdW-DF2": 1.6, "optB88-vdW": 1.68, "HSE06-D3(BJ)": 0.57, "spread": "1.11 eV (90%)"}, "vibrations": "calculated", "log10_prefactor_per_second_at_250_C": 13.0, "notes_on_the_results": {"doubts": ["The total spin changes on its way, and that crossing wasn't calculated."]}}, "log10_rate_of_the_fastest_reaction_per_site_per_second": {"r²SCAN+rVV10": [-6.7, -5.5, -4.6], "rev-vdW-DF2": [-11.0, -8.1, -6.1], "optB88-vdW": [-7.6, -5.4, -3.9], "HSE06-D3(BJ)": [-5.0, -4.1, -3.4], "spread": [6.0, 4.0, 2.7]}}}, "co_reactant_on_the_clean_surface": {"Ru(0001)": {"cell": "1.01 nm², 64 atoms before the gas, 3×3 k-points and 510 eV", "doubts": ["Some of these results are doubtful; see the notes after them."], "whole_molecule": {"held_by": "2 bonds between its H and the face's Ru", "shortest_distances_Å": {"its H to the face's Ru": 1.7}, "its_most_stretched_bond": "H–H, by 28%", "bader_charge_of_the_bound_molecule_e": -0.07, "binding_energy_eV": {"r²SCAN+rVV10": -0.68, "rev-vdW-DF2": -0.51, "optB88-vdW": -0.43, "spread": "0.25 eV (37%)"}, "vibrations": "calculated", "desorption": {"log10_prefactor_per_second_at_250_C": 14.7, "log10_rate_constant_per_second": {"r²SCAN+rVV10": [7.1, 8.5, 9.5], "rev-vdW-DF2": [9.1, 10.2, 10.9], "optB88-vdW": [10.1, 11.0, 11.6], "spread": [3.0, 2.5, 2.1]}}}, "fastest_reaction_by_r²SCAN+rVV10_at_250_C": {"equation": "H₂ → H* + H*", "doubts": ["Some of these results are doubtful; see the notes after them."], "sort": "scission of its H–H bond", "lengths_at_its_top_Å": {"H–H, parting": 1.17}, "bader_charge_of_the_gas's_atoms_at_its_end_e": -0.56, "barrier_eV": {"r²SCAN+rVV10": 0.02, "rev-vdW-DF2": 0.03, "optB88-vdW": 0.04, "spread": "0.02 eV"}, "top_eV": {"r²SCAN+rVV10": -0.66, "rev-vdW-DF2": -0.48, "optB88-vdW": -0.38, "spread": "0.28 eV (42%)"}, "reaction_energy_eV": {"r²SCAN+rVV10": -1.38, "rev-vdW-DF2": -1.17, "optB88-vdW": -1.04, "spread": "0.34 eV (25%)"}, "vibrations": "calculated", "notes_on_the_results": {"doubts": ["By r²SCAN+rVV10 at 250 °C its H could return within a second, so its rate holds only if that H is carried off."]}}, "log10_rate_of_the_fastest_reaction_per_site_per_second": {"r²SCAN+rVV10": [6.3, 6.2, 6.2], "rev-vdW-DF2": [6.3, 6.2, 6.2], "optB88-vdW": [6.3, 6.2, 6.2], "spread": [0.0, 0.0, 0.0]}, "notes_on_the_results": {"doubts": ["The bound molecule has a bond far longer than in the gas (H–H, by 28%), so it's only loosely called whole."]}}}, "co_reactant_on_what_the_precursor_leaves_at_250_C": {"SiOCH": {"the_fragment": "It's the product of O–H* + CoCp₂ → O–Co(C₅H₅)* + CpH. The fragment is taken as given. By r²SCAN+rVV10 at 250 °C and 10 Pa it forms at 10^-5.5 s⁻¹ for each site. That first reaction has doubts of its own. An atom that is called the face's may be the fragment's.", "cell": "1.45 nm², 119 atoms before the gas, 1×1 k-points and 540 eV", "whole_molecule": {"held_by": "2 bonds between its H and the face's Co", "shortest_distances_Å": {"its H to the face's Co": 1.57}, "its_most_stretched_bond": "H–H, by 17%", "bader_charge_of_the_bound_molecule_e": -0.03, "binding_energy_eV": {"r²SCAN+rVV10": -0.33, "rev-vdW-DF2": -0.73, "optB88-vdW": -0.64, "HSE06-D3(BJ)": 0.18, "ωB97M-V": 0.21, "spread": "0.94 eV (285%)"}, "vibrations": "calculated", "desorption": {"log10_rate_constant_per_second": {"r²SCAN+rVV10": ["at once", "at once", "at once"], "rev-vdW-DF2": [8.4, 9.8, 10.8], "optB88-vdW": [9.5, 10.7, 11.5], "HSE06-D3(BJ)": ["at once", "at once", "at once"], "ωB97M-V": ["at once", "at once", "at once"]}}}, "fastest_reaction_by_r²SCAN+rVV10_at_250_C": {"equation": "Co(C₅H₅)* + H₂ → CoH* + CpH", "doubts": ["Some of these results are doubtful; see the notes after them."], "sort": "transfer of its hydrogen to the fragment's C₅H₅", "lengths_at_its_top_Å": {"H–H, parting": 2.02, "H–C, forming": 1.46, "Co–H, forming": 1.45}, "barrier_eV": {"r²SCAN+rVV10": 0.72, "rev-vdW-DF2": 0.67, "optB88-vdW": 0.7, "HSE06-D3(BJ)": 0.91, "ωB97M-V": 0.99, "spread": "0.32 eV (44%)"}, "top_eV": {"r²SCAN+rVV10": 0.39, "rev-vdW-DF2": -0.06, "optB88-vdW": 0.06, "HSE06-D3(BJ)": 1.09, "ωB97M-V": 1.2, "spread": "1.26 eV (323%)"}, "reaction_energy_with_the_by_product_in_the_gas_eV": {"r²SCAN+rVV10": 2.1, "rev-vdW-DF2": 2.04, "optB88-vdW": 2.08, "HSE06-D3(BJ)": 1.88, "ωB97M-V": 1.95, "spread": "0.22 eV (10%)"}, "desorption_barrier_of_the_by_product_eV": {"r²SCAN+rVV10": 1.85, "rev-vdW-DF2": 2.16, "optB88-vdW": 2.14, "HSE06-D3(BJ)": 1.06, "ωB97M-V": 1.05, "spread": "1.11 eV (60%)"}, "vibrations": "calculated", "log10_prefactor_per_second_at_250_C": 12.1, "notes_on_the_results": {"doubts": ["The total spin changes on its way, and that crossing wasn't calculated."]}}, "log10_rate_of_the_fastest_reaction_per_site_per_second": {"r²SCAN+rVV10": [-14.3, -12.0, -8.8], "rev-vdW-DF2": [-9.8, -9.8, -8.3], "optB88-vdW": [-10.9, -10.7, -8.6], "HSE06-D3(BJ)": [-14.2, -9.9, -7.4], "ωB97M-V": [-15.0, -10.6, -8.1], "spread": [5.2, 2.2, 1.4]}, "other_reactions": [{"equation": "Co(C₅H₅)* + H₂ → CoH(C₅H₅)* + H*, with that H on an atom that held the fragment", "doubts": ["Some of these results are doubtful; see the notes after them."], "r²SCAN+rVV10": {"top_eV": 0.53, "reaction_energy_eV": 0.25}, "notes_on_the_results": {"doubts": ["At 250 °C its product mostly falls back.", "The total spin changes on its way, and that crossing wasn't calculated.", "Its reaction energy is that of a lower form of the product, to which no way was calculated."]}}]}}, "comparison": {"about": "These are calculated steps on ideal slabs, and no forecast of whether or where a film grows, even where the methods agree. A rule that we built on such steps called 22 of 50 published cases of selective deposition rightly (44%), where always saying “no selectivity” gets 25. What follows comes from the same states as the rates above. The precursor's uptake is how often an empty site gains it for at least a second. Where the bound molecule stays that long, every collision is assumed to count, less any that a calculated saddle before that state turns back. Otherwise it's the collisions times the chance of its likeliest reaction that leaves its central atom there. It has a range where a product can fall back or carry that atom off, or where the whole molecule, if it ignored its neighbours, would fill most sites but leaves within a second, as the further step that uses that state up takes a second or no time. Where r²SCAN+rVV10 has a by-product leave within that second, its calculated exit is the further step, and gives no range.", "log10_of_the_precursor's_uptake_on_Ru(0001)_over_that_on_SiOCH": {"r²SCAN+rVV10": [11.0, 9.7, 8.8], "rev-vdW-DF2": [15.3, 12.3, 10.3], "optB88-vdW": [11.9, 9.6, 8.0], "spread": [4.3, 2.7, 2.3]}, "at_250_C": "By r²SCAN+rVV10, on Ru(0001) the precursor binds by 1.9 eV and stays, and is assumed to be taken up at every collision, which is an upper limit, as any barrier on its way in is left out. On SiOCH the precursor is taken up by reacting (O–H* + CoCp₂ → O–Co(C₅H₅)* + CpH), at about 10^-5 s⁻¹. Its calculated uptake is at least tenfold faster on Ru(0001) by all 3 methods."}}